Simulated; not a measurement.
{"formula": "CsLiNbCl6", "space_group": "P-31c", "property": "Bader charges", "method": {"name": "r²SCAN+rVV10, with Bader's analysis of the density", "program": "our DFT code", "known_error": "In our tests on over 100 crystals, our DFT code's and VASP's mean charges of an element differed by 0.01 e in the median, and by about 0.3 e at most, in perchlorates, where our DFT code's match a calculation with all the electrons."}, "notes": ["A Bader charge is not an oxidation state: in a salt it's usually smaller, and in an alloy it also counts how the atoms share the space.", "Our own script averages the atoms' charges, and gives any maximum of the density on a bond between two like atoms of a non-metal or metalloid to those atoms.", "The remaining notes are on the crystal's structure and ground state.", "Without a U, the gap in r²SCAN+rVV10 of a compound with moments on an open d shell can be several times too narrow.", "r²SCAN+rVV10 can choose the wrong magnetic order, or give one to a crystal that really has none."], "caution": "The crystal's structure or ground state is in some doubt; see the notes after the results.", "values": {"mean_charges_e": {"Cs": 0.9, "Li": 0.91, "Nb": 2.22, "Cl": -0.67}, "mean_basin_volumes_Å3": {"Cs": 38.8, "Li": 3.5, "Nb": 12.1, "Cl": 32.2}}, "structure": {"cell": {"a": 6.463, "c": 15.332}, "sites": [["Cs", "2b", 0, 0, 0], ["Li", "2c", "1/3", "2/3", 0.25], ["Nb", "2d", "2/3", "1/3", 0.25], ["Cl", "12i", 0.0116, 0.3771, 0.659]], "relaxed_in": "r²SCAN+rVV10", "starting_structure": "a calculated one from the Alexandria database"}, "ground_state": {"method": "r²SCAN+rVV10", "program": "our DFT code", "energy_above_hull_meV_per_atom": 68, "magnetic_order": "ferromagnetic", "kind_of_order_is_decided_in_this_method": false}, "notes_on_the_results": {"notes": ["The basins leave out 11% of the cell, where the density is under 0.001 electrons per bohr³.", "The remaining notes are on the crystal's structure and ground state.", "The magnetic order is undecided, since the lowest states are too close to rank with confidence."]}, "run_times": {"this_property": ["Our DFT code, r²SCAN+rVV10 single point with Bader charges (18 atoms, 108 k-points, spin-polarised): 41 s on 16 vCPUs (Intel Xeon)."]}}